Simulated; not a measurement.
{"material": "amorphous SiO₂/largely crystalline HfO₂ with an oxide layer of 50% Ho and 50% Lu", "family": "dipole layers between amorphous silica and largely crystalline hafnia", "design": {"dopant": "Lu", "codopant": "Ho", "share": 50}, "added_cations_1e14_per_cm2": {"Ho": 3.63, "Lu": 3.63}, "method": "Learned potentials made this structure. NEP89 quenched the two films, and PET-MAD relaxed them, and then, with every mass set to 25 u, melted the middle of the stack at 5000 K, held it at 3200 K for 4.5 ps, cooled it to 1400 K in 9 ps and then to 100 K, and relaxed it. r²SCAN in our DFT code at 500 eV (PAW, Γ point, dipole correction) then relaxed it for up to 12 steps, towards 0.12 eV/Å. Atoms tagged 0 stayed where the potentials put them, and those tagged 2 moved as one body. The undoped stacks' and crystalline oxides' values were calculated beforehand in our DFT code, with the same PAW files. A threshold shift is the vacuum step of a blank, which is the same stack with a layer of HfO₂, less this stack's. The learned potential is poor for open 4f shells, so it melted Y in place of Ho, and only the DFT relaxation tells the two apart. There Ho is trivalent, with its 4f electrons held in the core, so their levels are left out of the gap.", "check_against_measurements": {"summary": "This method missed its check against measured shifts twice. At first, against the stack with no layer, only three of La, Al, Y, Mg and Sc had the right sign, where four were asked. The blank was brought in after that, and Ti, Ta, Sr and three lanthanides were tried, the last with Y standing in for them in the melt. Differences between layers were then 0.32 V off (root mean square), where 0.25 was allowed and predicting no change gives 0.44. Against the blank, ten of the 11 shifts were too negative, and two of the three measured as positive weren't reproduced. The most negative shift was about twice the largest reported for it, and for the four new elements with negative measured shifts, differences were no better than predicting none. So the check supports a large change's direction, and not its size. Most measured doses are unknown, and two values are inferred from abstracts. The other elements, and the gap, thickness and energy, are unchecked.", "properties": {"threshold shift": {"bar": "missed, with differences between layers 0.32 V off, where 0.25 was allowed and predicting no change gives 0.44, and two of three measured positive shifts not reproduced", "least_change_taken_as_resolved": "0.75 V"}}}, "limits": "There is no silicon channel, gate metal or fixed charge, and the layer was put at the interface by hand. The potentials have no explicit long-range electrostatics. PET-MAD's energies favour large dipoles more than r²SCAN's do, so it probably exaggerates differences between layers. The slab's free faces can set its gap. The melt's height is fixed by an assumed volume for each oxide, which the added thickness mostly repeats.", "caution": "Some of these results are doubtful; see the notes after them.", "zero_of_the_shifts": "The blank only adds HfO₂ to HfO₂, which should shift nothing, yet its vacuum step lies 0.26 ± 0.05 V from that of the stack with no layer, for an unknown cause. So the zero of these shifts is unsure by about that much, and those from the blank were mostly more negative than the measured ones. This layer's mean shift is negative from the blank and positive from the stack with no layer, so the calculation doesn't show which way it moves a threshold.", "cells": 128, "threshold_shift_V": {"mean": -0.219, "standard_error": 0.072}, "added_thickness_angstrom": {"mean": 2.467, "standard_error": 0.022}, "slab_gap_r2SCAN_plus_HSE06_opening_eV": {"mean": 4.956, "standard_error": 0.046}, "energy_per_cation_from_crystalline_oxide_eV": {"mean": 0.065, "standard_error": 0.032}, "single_cells_shifts_V": [0.62, 0.07, -1.14, -0.16, -0.95, -0.38, -0.13, -2.71, 0.85, -1.41, -0.02, 1.56, -0.31, 0.57, 0.93, 0.54, -0.87, -0.12, 0.31, 1.13, -2.13, 0.29, 0.44, 0.59, -1.24, 0.4, 0.3, -0.98, 0.35, -0.71, 0.25, -1.12, -0.96, -0.65, -0.38, 0.05, -1.54, -0.12, -0.04, -0.77, -0.1, 1.02, -0.7, 0.84, 0.21, -0.05, -0.34, 0.13, 1.02, -0.0, 0.8, 0.72, 0.07, -0.43, 0.34, -0.1, 0.79, -0.96, 0.94, -2.07, -0.72, 0.25, -0.75, -0.72, 0.36, -0.49, -0.42, -0.68, 0.19, 1.39, -0.18, -0.15, 0.48, -0.69, -0.17, -0.99, -1.78, -0.55, -0.85, 1.08, 0.21, -0.13, -0.91, 0.13, -1.21, -0.69, -3.04, -0.91, -0.25, 0.49, -1.08, 0.07, 0.08, 0.24, -0.52, -0.56, -0.41, 0.7, -1.52, -0.31, -0.34, -2.14, -0.05, -0.94, 1.13, 0.78, -0.8, -0.43, -0.33, -0.69, 1.0, -0.18, 0.58, -0.87, -0.36, 0.81, -0.54, 0.17, 0.36, -0.23, -0.46, -0.12, 0.29, 0.65, -1.41, -0.83, 0.15, -0.77], "report": "Means over 128 cells, each ± its standard error. Learned potentials melted, quenched and relaxed them, and r²SCAN relaxed their middles further.\nThreshold shift from the blank: −0.22 ± 0.07 V. Single cells scatter by 0.82 V, with quartiles of −0.72, −0.16 and +0.32 V.\nThat is a dipole of −0.08 ± 0.03 D for each added cation, counted positive where the hafnia's side is positive.\nFrom the stack with no layer, the shift would be +0.05 ± 0.08 V. The check against measurements didn't settle which zero is better. The two zeros give opposite signs here.\nFormal ionic charges on the same atoms, with no electronic screening, would give −0.05 ± 0.31 V from the blank.\nIn 4 of the cells, HSE06 at fixed atoms moves the shift by +0.00 ± 0.02 V. That isn't included.\nNo measured shift was compared for Ho.\nNo measured shift was compared for Lu.\nHo: effective coordination number 5.2, with Ho–O bonds of 2.24 Å. Of its oxygens, 44% also bind Si and 57% Hf. Its depths have a standard deviation of 2.0 Å.\nLu: effective coordination number 5.1, with Lu–O bonds of 2.20 Å. Of its oxygens, 47% also bind Si and 54% Hf. Its depths have a standard deviation of 1.9 Å.\nAgainst the stack with no layer, Si–O–Si bridges change by −2.9 ± 0.2 a cell, and oxygens on just one Si by +5.8 ± 0.4. Against the blank, whose HfO₂ itself opens about two bridges, they change by −0.8 ± 0.2 and +1.7 ± 0.4.\nThickness added to the stack with no layer: +2.47 ± 0.02 Å. The melt was held 2.61 Å taller, by an assumed 36.0 Å³ for each added cation with its oxygen, so this thickness mostly repeats an input.\nGap of the whole slab: 4.96 ± 0.05 eV, against 5.09 in the blank. It is r²SCAN's mean of 3.90 eV, plus the 1.06 eV that HSE06 adds in 4 of the cells.\nIn r²SCAN the highest filled state lies 92% on O, with 21% in the two unmelted outer layers. In r²SCAN the lowest empty state lies 46% on O, 45% on Hf, with 63% in the two unmelted outer layers. A state's shares are as our DFT code divides it among the atoms, and another division would give other shares.\nEnergy to take in a cation from Ho₂O₃ (space group 206, relaxed in r²SCAN in VASP) and Lu₂O₃ (space group 206, relaxed in r²SCAN in VASP): +0.06 ± 0.03 eV. It includes what the fast quench leaves in the glass.\nThe learned potential is poor for open 4f shells, so it melted Y in place of Ho, and only the DFT relaxation tells the two apart. There Ho is trivalent, with its 4f electrons held in the core, so their levels are left out of the gap.\nr²SCAN's root mean square force on the melted atoms was 0.21 eV/Å before it relaxed them. The largest force left in a cell has a median of 0.10 eV/Å, and is at most 3.54.", "notes_on_the_results": {"known_limit": "Where our DFT code holds a lanthanide's 4f shell in the core, it uses pslibrary's PAW files with an added f projector. That projector was set by agreement with VASP, so a repeat in VASP isn't wholly independent. "}, "run_times": ["melt and quench of 2 cells with the learned potential PET-MAD, 64 runs (164 atoms): 3,390 to 8,119 s each on 4 vCPUs (AMD EPYC).", "r²SCAN relaxation in our DFT code, 128 runs (164 atoms): 139 to 1,400 s each on 16 vCPUs (AMD EPYC, Intel Xeon).", "HSE06 single point in our DFT code, 4 runs (164 atoms): 642 to 1,086 s each on 16 vCPUs (AMD EPYC, Intel Xeon)."]}